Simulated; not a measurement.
{"formula": "Na2PbPuTe4", "space_group": "P2/m", "property": "magnetic ordering temperature, exchange couplings and magnons", "method": {"name": "r²SCAN+rVV10 fit to collinear orders' energies, with a classical Monte Carlo", "program": "The DFT code and UppASD 6.0.2", "known_error": "Our tests had too few crystals with such spins to give its error."}, "notes": ["The couplings are from the energies of collinear orders, with the relaxed crystal held. 20 runs were made, in cells of up to 32 atoms. The k-meshes have 24 to 48 points.", "The Curie–Weiss temperature is much rougher than an ordering temperature, and can have the wrong sign where couplings compete.", "With the same couplings, quantum spins S would have mean-field and Curie–Weiss temperatures (S + 1)/S times as large as these classical ones.", "The remaining notes are on the crystal's structure and ground state.", "A partly filled 5f shell has several states in r²SCAN, and a calculation can end in one that is up to 0.1 eV per atom above the lowest, with another gap and another ranking of the magnetic orders.", "Without spin–orbit coupling, the gap in r²SCAN+rVV10 of a compound of Pb, Bi or Po can be far wider than the real one, as it is in PbTe and Bi₂Te₃.", "r²SCAN+rVV10 can choose the wrong magnetic order, or give one to a crystal that really has none."], "caution": "Some of these results are doubtful; see the notes after them.", "values": {"neel_temperature_K": null}, "structure": {"cell": {"a": 7.778, "b": 4.517, "c": 7.854, "beta": 109.3}, "sites": [["Na", "1a", 0, 0, 0], ["Na", "1f", 0, 0.5, 0.5], ["Pb", "1e", 0.5, 0.5, 0], ["Pu", "1g", 0.5, 0, 0.5], ["Te", "2m", 0.2596, 0, 0.7371], ["Te", "2n", 0.2639, 0.5, 0.2658]], "relaxed_in": "r²SCAN+rVV10", "starting_structure": "a calculated one from the Alexandria database"}, "ground_state": {"method": "r²SCAN+rVV10", "program": "dft", "energy_above_hull_meV_per_atom": 29, "magnetic_order": "antiferromagnetic"}, "notes_on_the_results": {"notes": ["The fit is too poor for any of the figures below to be given as a value. Such a misfit comes from couplings of more than two spins, from orbitals that are filled differently in different orders, or from longer couplings than could be fitted.", "They are fitted to E = −Σ J e·e over pairs of unit vectors, so a positive J favours parallel spins. There are 7 couplings, out to 9.1 Å, which take in those of longer bonds. Of the couplings, 5 are too small to tell from none, and taken as none. The fit misses the energies by 15 meV per spin, where those energies span 95 meV per spin. The spins are Pu 4.0 μB, by the orders' net moments. Spin–orbit coupling is left out, and the functional describes the f moments of Pu badly, so what follows may be far from the truth.", "The chief couplings in meV, each with the first atom's number of such neighbours and how their spins lie: Pu–Pu −29.6 (2 at 4.52 Å, opposed), −12.9 (2 at 7.85 Å, opposed).", "All of one atom's couplings add up to: Pu +85.1 meV. In such a sum each counts as positive where it favours this order. In the model, parallel spins lie 85 meV per spin above this order, with the structure held.", "In the model this order is stable against every small turn, so no spiral, canting or other order lies lower.", "In a classical Monte Carlo (UppASD) it orders at 131 K, against 329 K in mean field. In one direction its order has next to no stiffness, since its layers or chains are hardly coupled or since couplings cancel, and a lone layer or chain of such spins never quite orders. So the Monte Carlo's figure is only an estimate: the temperature at which the order spreads across the finite sample that was simulated, or across one of its layers. Whether and where the real crystal orders would depend on its anisotropy and on quantum fluctuations, which are left out. The Curie–Weiss temperature is −329 K for these classical spins.", "Magnons, by UppASD's linear spin-wave theory without anisotropy: their band is 42 meV wide, and long waves travel at 28 km/s in the fastest direction. The long waves' speed in the slowest direction couldn't be settled.", "The remaining notes are on the crystal's structure and ground state.", "The ground state's moments on plutonium are the spins alone, without the orbital moments that spin–orbit coupling brings. The real moments on plutonium, and their order, may be quite different, or they may vanish."]}, "run_times": {"this_property": ["r²SCAN+rVV10 single point, 20 runs (spin-polarised): from 45 s (16 atoms, 40 k-points) to 47 min (32 atoms, 24 k-points) on 16 vCPUs, summing to 3.5 h.", "UppASD, classical Heisenberg Monte Carlo temperature scan with the model's ground state and spin waves (2 spins and 4 couplings per cell, supercells of some thousands of spins): 32 s on 16 vCPUs (Intel Xeon).", "Together these used 57 vCPU-hours."]}}